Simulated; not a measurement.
{"formula": "V2WCr6", "space_group": "R-3", "property": "plasma frequency and Fermi velocity", "method": {"name": "r²SCAN", "program": "The DFT code and BoltzTraP2 26.3.1", "known_error": "In our tests on 28 metals, its plasma frequencies missed the measured ones by 13% in the median and were mostly too high, most of all in the magnets Fe and FeSn, at 1.7 and 2.6 times the measured."}, "notes": ["BoltzTraP2 interpolated the bands from 11501 irreducible k-points. The sums over the Fermi surface are at 300 K, without spin–orbit coupling. The plasma frequency is Drude's, unscreened. All electrons are taken to have one mean free path λ, which isn't calculated. Correlations that make electrons heavier are left out.", "These are the figures of the magnetic order that is given, and can change much with that order.", "The remaining notes are on the crystal's structure and ground state.", "r²SCAN puts the magnetic metals Cr, Fe and Co too low in energy beside many of their compounds, so one that has been made can seem unstable, most of all where that element is among its competing phases.", "r²SCAN can give a metal moments that are too large, or that the real one lacks, and can choose the wrong order."], "structure": {"cell": {"a": 7.288, "c": 7.73}, "sites": [["V", "6c", 0, 0, 0.3324], ["W", "3a", 0, 0, 0], ["Cr", "18f", 0.0017, 0.3355, 0.1103]], "relaxed_in": "r²SCAN", "starting_structure": "a calculated one from the Alexandria database"}, "values": {"plasma_frequency_eV": 3.78, "rms_fermi_velocity_1e5_m_per_s": 3.06, "resistivity_times_mean_free_path_1e-16_ohm_m2": 12.4, "lowest_plasma_frequency_eV": 3.45, "highest_plasma_frequency_eV": 3.93, "resistivity_times_mean_free_path_along_best_axis_1e-16_ohm_m2": 11.7, "resistivity_times_mean_free_path_along_worst_axis_1e-16_ohm_m2": 14.1}, "ground_state": {"method": "r²SCAN", "program": "dft", "energy_above_hull_meV_per_atom": 100, "magnetic_order": "antiferromagnetic"}, "notes_on_the_results": {"notes": ["The plasma frequency is 3.93 eV in the ab plane and 3.45 along c, with a root mean square of 3.78. On their own k-mesh, these sums have 0.77 states per eV and atom at the Fermi level.", "The resistivity times λ is 11.7 × 10⁻¹⁶ Ω m² in the ab plane and 14.1 along c, with a harmonic mean of 12.4."]}, "run_times": {"this_property": ["r²SCAN single point with band energies, 51 runs (18 atoms, 448 k-points, spin-polarised): from 27 s (bands at 56 k-points) to 8.3 min (bands at 397 k-points) on 16 vCPUs, summing to 84 min.", "BoltzTraP2, band interpolation and Boltzmann transport, 4 runs (18 atoms, 20 bands): from 8 s (56 irreducible k-points) to 15 s (444 irreducible k-points) on 4 vCPUs (Intel Xeon), summing to 52 s.", "BoltzTraP2, band interpolation and Boltzmann transport, 2 runs (18 atoms, 20 bands): 1.9 min (3,386 irreducible k-points) and 7.1 min (11,501 irreducible k-points) on 32 vCPUs (AMD EPYC).", "Together these used 27 vCPU-hours."]}}